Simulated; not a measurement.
{"subject": "A step of wet etching: the B–O bond of B(OH)F–OSi(OH)₃, attacked in water by H₂F₃⁻, with 3 further water molecules", "context": "The cluster is a free molecule that stands for one site of borosilicate glass, with no lattice to hold it. The etchant is met in concentrated HF. Clusters and etchants are crossed systematically, so this needn't be a workable etch, and one step's rate isn't a film's etch rate.", "cluster_smiles": "O[Si](O)(O)[O:2][B:1](O)F", "etchant_smiles": "[F-:3].F.F", "numbered_atoms": "1 is the centre, 2 leaves it, and 3 or an atom like it attacks. Protons on N, O, S and halogens are free to move, so the names are of the starting forms.", "total_charge": -1, "method": {"search": "A learned potential (OrbMol-v2), with a correction for the solvent that we fitted to DFT, searched at random for the complexes, intermediates and saddles, with protons passing directly or by way of the other molecules. It kept only paths on which the named etchant breaks the named bond, though a water may bind the centre too, and which leave the cluster's other bonds whole. So an attack by another of the molecules, on another bond or on a capping group may be faster. Most of that search ran on a quicker network that we taught to copy the potential, which then refined the lowest. All structures are closed shells, so no path by way of radicals, or of the solid's own electrons and holes, was searched.", "structures_and_vibrations": "B3LYP-D4 in PySCF, in a C-PCM continuum of water with SMD's radii (but at least 2 Å for metals), then converged the lowest candidates, followed each saddle downhill to both its ends by relaxations in short steps, and gave the vibrations, by differences of its forces. Its basis is def2-SVP on H to F, and def2-TZVP on heavier atoms without the main groups' f functions, with diffuse functions on N, chalcogens and halogens. Every structure, vibration and energy here is from DFT or beyond. ", "energies": "Final energies are single points by PySCF, in the def2-TZVPD basis with density fitting, in SMD's continuum of water at 25 °C, with SMD18's radii for Br and I and at least 2 Å for each metal. Elements past Kr have def2's scalar-relativistic core potentials, and there is no other relativity, no spin–orbit coupling and no counterpoise correction. The second continuum is C-PCM, with 1.2 times the van der Waals radii (1.32 Å for H, and at least 2.4 Å for metals) and no surface tensions. The values in a vacuum are on the same structures. There most ions with two or more negative charges don't bind their last electrons, which only the basis holds in. CCSD(T) is a composite estimate of its basis limit in a vacuum, with ωB97M-V's solvation energy added: Hartree–Fock in quadruple zeta, MP2's correlation extrapolated from triple and quadruple zeta (both by PySCF), and Psi4's DLPNO-CCSD(T) less its local MP2 in triple zeta, with its normal cut-offs, but for a tight one on pairs and looser ones on triples. The bases are jun-cc-pV(n+d)Z for H, B to F and Al to Cl, cc-pwCVnZ for the d block, and aug-cc-pwCVnZ less its highest diffuse shell for the heavier p block, with core potentials from Cu on. The d block's outer cores and the heavier p block's d shells are correlated, and other cores are frozen. On 14 small reactions of ours, the local approximation was 0.014 eV (0.6% of their mean size) from canonical CCSD(T) on average, and at most 0.04 eV (3%), and bound every complex a little too weakly.", "charges_and_bond_orders": "Charges, Wiberg's bond orders (both in intrinsic atomic orbitals) and frontier levels are ωB97M-V's in SMD. Atoms are numbered by their lines in that point's own structure, and angles are in degrees.", "free_energies": "A free energy adds to each method's energy the zero-point and thermal terms of a rigid rotor and harmonic oscillator, with Grimme's free-rotor entropy for soft modes, at 1 mol/L. Each state is the lowest arrangement that was found for it, with no symmetry number or entropy of conformers, so values are for one bond. Changes of conformer and of hydrogen bonds, the moves of protons away from an intermediate's centre or within the reactants' and products' complexes, and a metal's uptake of water are all taken to be fast.", "barriers_and_rates": "The barrier is the largest rise in free energy along the path, from the separate reactants, their complex, or any intermediate that is reached before that rise's top. B3LYP-D4, with estimated thermal terms, judges which minima off the path are so reached. But where such a minimum seemed deep enough to raise the barrier, and its way in lay within about 30 kJ/mol of that top, ωB97M-V at 25 °C settles it for all methods. Every method's barrier is along the path that is lowest by ωB97M-V, which needn't be its own lowest. Rates are Eyring's, with no tunnelling or recrossing. The continuum is that of pure water at 25 °C at every temperature, which is a rough stand-in for a hot or concentrated bath, and its own entropy is counted in the energy. Bringing molecules together costs a gas's entropy here, so a barrier from the separate reactants probably grows too fast with temperature, by roughly 15 kJ/mol in 100 K, and these rates give no reliable activation energy."}, "known_errors": "These calculations missed their check against measurements, in every method. On 31 measured rates of molecules in water, ωB97M-V's barriers are 13 kJ/mol (17%) off on average, which is over a hundredfold in rate. It orders 49 of 53 clearly different pairs of molecules' rates rightly, but its differences are about as far off as the measured ones are large. Against 19 etch rates of Si, Ge and their compounds, each taken as one site's barrier, it's 27 kJ/mol (30%) off, and orders only 16 of 21 clear pairs rightly, so it doesn't predict selectivities. Its 22 activation energies are 30 kJ/mol (51%) too low on average. No molecule tested an oxidation, fluoride's attack on Si, or any bond of Si or Ge but Si–O, and nothing tested HfO₂, ZrO₂, a low-k film or any III–V compound but AlN. For four reactions of fluoroborates, ωB97M-V's barriers are 16 kJ/mol (17%) off on average. In our own tests, three new searches in place of the one, with an earlier and less thorough way of following them up, moved 102 barriers by 4 kJ/mol (6%) on average, 13 of them by over 10, and by at most 26. Converging and vibrating the structures again in a triple-zeta basis on every atom moved 21 smaller cases' barriers by 1.2 kJ/mol (1.4%) on average, and by at most 4. The forces leave out the grid's response. Adding it, on a finer grid, moved 34 structures' free energies by 0.3 kJ/mol on average (0.4% of a typical barrier), and by at most 3.", "separate_reactants": {"about": "The zero of every level is the cluster alone at 1 mol/L, and the etchant together with its waters at 1 mol/L, each in the continuum.", "cluster": {"centre": "B2", "centre's_charge": 1.08, "centre's_neighbours": [{"atoms": "B2–O4", "group": "O(Si), which leaves", "length_ang": 1.362, "bond_order": 0.97, "charge": -0.88, "hydrogen_bonds_accepted": 0}, {"atoms": "B2–O1", "group": "OH", "length_ang": 1.352, "bond_order": 1.04, "charge": -0.75, "hydrogen_bonds_accepted": 0, "angle_from_the_leaving_atom": 126}, {"atoms": "B2–F3", "group": "F", "length_ang": 1.349, "bond_order": 0.84, "charge": -0.45, "hydrogen_bonds_accepted": 0, "angle_from_the_leaving_atom": 117}], "highest_filled_eV": -11.726, "lowest_empty_eV": 0.464}, "etchant_with_its_waters": {"molecules": "HF₂⁻ + HF + 3 H₂O", "highest_filled_eV": -11.493}}, "mechanism": "associative: the centre takes a new group, and the bond breaks afterwards", "lowest_path_found": [{"point": "the reactants' complex", "molecules": "BSiH₄O₅F + HF₂⁻ + F⁻ + H₃O⁺ + 2 H₂O", "free_energy_at_25_C_kJ_per_mol": {"ωB97M-V": 11.9, "PBE0-D3(BJ)": 8.5, "r²SCAN-D4": 0.3, "LC-ωPBE-D3(BJ)": 15.8, "ωB97M-V in C-PCM": 21.4}, "energy_without_thermal_terms_by_ωB97M-V_kJ_per_mol": -62.2, "centre": "B6", "centre's_charge": 1.04, "centre's_neighbours": [{"atoms": "B6–O5", "group": "O(Si), which leaves", "length_ang": 1.358, "bond_order": 0.98, "charge": -0.89, "hydrogen_bonds_accepted": 0}, {"atoms": "B6–O7", "group": "OH", "length_ang": 1.346, "bond_order": 1.07, "charge": -0.76, "hydrogen_bonds_accepted": 0, "angle_from_the_leaving_atom": 124}, {"atoms": "B6–F8", "group": "F", "length_ang": 1.359, "bond_order": 0.82, "charge": -0.45, "hydrogen_bonds_accepted": 0, "angle_from_the_leaving_atom": 119}]}, {"point": "saddle 1", "what": "Between the two ends of its descents, B6–F9 forms, H21 moves from F9 to O12 and H23 moves from O12 to F10.", "unstable_mode_per_cm": "160i", "that_mode_mostly_changes": ["B6–F9", "F9–H21"], "free_energy_at_25_C_kJ_per_mol": {"ωB97M-V": 24.9, "PBE0-D3(BJ)": 26.1, "r²SCAN-D4": 9.5, "LC-ωPBE-D3(BJ)": 31.4, "ωB97M-V in C-PCM": 34.4}, "energy_without_thermal_terms_by_ωB97M-V_kJ_per_mol": -45.8, "centre": "B6", "centre's_charge": 1.02, "centre's_neighbours": [{"atoms": "B6–O5", "group": "O(Si), which leaves", "length_ang": 1.354, "bond_order": 0.96, "charge": -0.87, "hydrogen_bonds_accepted": 0}, {"atoms": "B6–O7", "group": "OH", "length_ang": 1.376, "bond_order": 0.96, "charge": -0.73, "hydrogen_bonds_accepted": 1, "angle_from_the_leaving_atom": 119}, {"atoms": "B6–F8", "group": "F", "length_ang": 1.363, "bond_order": 0.82, "charge": -0.46, "hydrogen_bonds_accepted": 0, "angle_from_the_leaving_atom": 119}, {"atoms": "B6–F9", "group": "F", "length_ang": 2.155, "bond_order": 0.18, "charge": -0.58, "hydrogen_bonds_accepted": 2, "angle_from_the_leaving_atom": 99}], "other_changing_bonds": [{"atoms": "F9–H21", "length_ang": 1.26, "bond_order": 0.3}, {"atoms": "F10–H23", "length_ang": 1.373, "bond_order": 0.23}, {"atoms": "O12–H21", "length_ang": 1.109, "bond_order": 0.52}, {"atoms": "O12–H23", "length_ang": 1.055, "bond_order": 0.6}]}, {"point": "intermediate 1", "what": "an adduct", "molecules": "BSiH₄O₅F₂⁻ + HF₂⁻ + H₃O⁺ + 2 H₂O", "free_energy_at_25_C_kJ_per_mol": {"ωB97M-V": -24.2, "PBE0-D3(BJ)": -24.0, "r²SCAN-D4": -34.3, "LC-ωPBE-D3(BJ)": -20.2, "ωB97M-V in C-PCM": -12.7}, "energy_without_thermal_terms_by_ωB97M-V_kJ_per_mol": -105.9, "centre": "B6", "centre's_charge": 1.01, "centre's_neighbours": [{"atoms": "B6–O5", "group": "O(Si), which leaves", "length_ang": 1.435, "bond_order": 0.8, "charge": -0.92, "hydrogen_bonds_accepted": 0}, {"atoms": "B6–O7", "group": "OH", "length_ang": 1.479, "bond_order": 0.72, "charge": -0.73, "hydrogen_bonds_accepted": 2, "angle_from_the_leaving_atom": 110}, {"atoms": "B6–F8", "group": "F", "length_ang": 1.43, "bond_order": 0.7, "charge": -0.53, "hydrogen_bonds_accepted": 0, "angle_from_the_leaving_atom": 112}, {"atoms": "B6–F11", "group": "F", "length_ang": 1.427, "bond_order": 0.71, "charge": -0.53, "hydrogen_bonds_accepted": 0, "angle_from_the_leaving_atom": 110}]}, {"point": "held point 1", "what": "No lower saddle was found for this part, in which B6–O5 breaks, H19 moves from F9 to F10 and H26 moves from O14 to O5. In its place this is the structure relaxed with O5–B6 held apart, from which DFT falls to the bonded side when it's let go.", "force_left_on_that_bond_eV_per_ang": 0.07, "free_energy_at_25_C_kJ_per_mol": {"ωB97M-V": 12.4, "PBE0-D3(BJ)": 17.0, "r²SCAN-D4": 6.2, "LC-ωPBE-D3(BJ)": 24.3, "ωB97M-V in C-PCM": 22.4}, "energy_without_thermal_terms_by_ωB97M-V_kJ_per_mol": -53.8, "centre": "B6", "centre's_charge": 1.13, "centre's_neighbours": [{"atoms": "B6–O5", "group": "OH(Si), which leaves", "length_ang": 3.098, "bond_order": 0.03, "charge": -0.93, "hydrogen_bonds_accepted": 0}, {"atoms": "B6–O7", "group": "OH", "length_ang": 1.329, "bond_order": 1.1, "charge": -0.76, "hydrogen_bonds_accepted": 0, "angle_from_the_leaving_atom": 96}, {"atoms": "B6–F8", "group": "F", "length_ang": 1.344, "bond_order": 0.84, "charge": -0.45, "hydrogen_bonds_accepted": 0, "angle_from_the_leaving_atom": 81}, {"atoms": "B6–F11", "group": "F", "length_ang": 1.343, "bond_order": 0.85, "charge": -0.45, "hydrogen_bonds_accepted": 0, "angle_from_the_leaving_atom": 94}]}, {"point": "the products' complex", "molecules": "SiH₄O₄ + BH₃O₂F₂ + HF₂⁻ + 2 H₂O", "free_energy_at_25_C_kJ_per_mol": {"ωB97M-V": -20.3, "PBE0-D3(BJ)": -20.0, "r²SCAN-D4": -28.3, "LC-ωPBE-D3(BJ)": -15.3, "ωB97M-V in C-PCM": -10.7}, "energy_without_thermal_terms_by_ωB97M-V_kJ_per_mol": -99.9, "centre": "B6", "centre's_charge": 1.05, "centre's_neighbours": [{"atoms": "B6–O5", "group": "OH(Si), which leaves", "length_ang": 3.585, "bond_order": 0, "charge": -0.94, "hydrogen_bonds_accepted": 0}, {"atoms": "B6–O7", "group": "OH", "length_ang": 1.428, "bond_order": 0.83, "charge": -0.79, "hydrogen_bonds_accepted": 1}, {"atoms": "B6–F8", "group": "F", "length_ang": 1.407, "bond_order": 0.73, "charge": -0.52, "hydrogen_bonds_accepted": 0}, {"atoms": "B6–F10", "group": "F", "length_ang": 1.408, "bond_order": 0.73, "charge": -0.52, "hydrogen_bonds_accepted": 0}, {"atoms": "B6–O14", "group": "OH₂", "length_ang": 1.539, "bond_order": 0.6, "charge": -0.63, "hydrogen_bonds_accepted": 0}]}], "barrier": {"at_25_C_kJ_per_mol": {"ωB97M-V": 39.5, "PBE0-D3(BJ)": 41.5, "r²SCAN-D4": 40.5, "LC-ωPBE-D3(BJ)": 47.4, "ωB97M-V in C-PCM": 40.8}, "range_over_the_methods_kJ_per_mol": 7.9, "that_range_as_percent_of_ωB97M-V's_barrier": 20, "by_ωB97M-V_it_runs": "from intermediate 2, a side well that is reached more easily than that top, to held point 1", "its_parts_by_ωB97M-V_kJ_per_mol": {"energy_in_a_vacuum": 12.2, "the_continuum": 34.3, "zero_point_energy": -4.9, "thermal_enthalpy": 2.1, "minus_T_times_entropy": -4.1}, "the_same_rise_by_the_structures'_B3LYP-D4_kJ_per_mol": 46.6}, "rates": [{"celsius": 25, "barrier_by_ωB97M-V_kJ_per_mol": 39.5, "log10_of_the_rate_per_second_with_1_mol_per_L_of_etchant": {"ωB97M-V": 5.9, "PBE0-D3(BJ)": 5.5, "r²SCAN-D4": 5.7, "LC-ωPBE-D3(BJ)": 4.5, "ωB97M-V in C-PCM": 5.6}}, {"celsius": 80, "barrier_by_ωB97M-V_kJ_per_mol": 39.0, "log10_of_the_rate_per_second_with_1_mol_per_L_of_etchant": {"ωB97M-V": 7.1, "PBE0-D3(BJ)": 6.8, "r²SCAN-D4": 7.0, "LC-ωPBE-D3(BJ)": 5.9, "ωB97M-V in C-PCM": 6.0}}], "other_minima": [{"point": "intermediate 2", "what": "an adduct", "molecules": "BSiH₅O₅F₂ + HF₂⁻ + 3 H₂O", "free_energy_at_25_C_kJ_per_mol": {"ωB97M-V": -27.1, "PBE0-D3(BJ)": -24.4, "r²SCAN-D4": -33.9, "LC-ωPBE-D3(BJ)": -23.1, "ωB97M-V in C-PCM": -18.4}, "energy_without_thermal_terms_by_ωB97M-V_kJ_per_mol": -100.3, "centre": "B6", "centre's_charge": 1.03, "centre's_neighbours": [{"atoms": "B6–O5", "group": "O(Si), which leaves", "length_ang": 1.438, "bond_order": 0.79, "charge": -0.91, "hydrogen_bonds_accepted": 1}, {"atoms": "B6–O7", "group": "OH₂", "length_ang": 1.526, "bond_order": 0.62, "charge": -0.63, "hydrogen_bonds_accepted": 0, "angle_from_the_leaving_atom": 111}, {"atoms": "B6–F8", "group": "F", "length_ang": 1.403, "bond_order": 0.74, "charge": -0.51, "hydrogen_bonds_accepted": 0, "angle_from_the_leaving_atom": 111}, {"atoms": "B6–F11", "group": "F", "length_ang": 1.408, "bond_order": 0.74, "charge": -0.5, "hydrogen_bonds_accepted": 0, "angle_from_the_leaving_atom": 112}]}], "net_reaction": {"about": "That bond's reaction with the neutral reagent, between separate molecules in the continuum with no explicit water, each at 1 mol/L but for water, which is pure. Against eight measured equilibria, ωB97M-V's net reactions are 28 kJ/mol (109%) too favourable for the four in which HF replaces a borate's OH, and 6 (47%) off on average for the rest. Against the NBS tables (Wagman et al., J. Phys. Chem. Ref. Data 11, Suppl. 2, 1982), ωB97M-V in SMD hydrates a lone HF 14 kJ/mol (43%) too weakly, and a water 4 kJ/mol (16%) too strongly, which by itself makes the side with HF too high.", "smiles": "F + OB(F)O[Si](O)(O)O >> OB(F)F + O[Si](O)(O)O", "free_energy_at_25_C_kJ_per_mol": {"ωB97M-V": -17.8, "PBE0-D3(BJ)": -17.0, "r²SCAN-D4": -20.1, "LC-ωPBE-D3(BJ)": -16.6, "CCSD(T)": -16.7, "ωB97M-V in C-PCM": -11.1}, "energy_without_thermal_terms_by_ωB97M-V_kJ_per_mol": -8.6}, "other_saddles_or_held_points": {"about": "These are the structures' own B3LYP-D4 energies, with no thermal terms, above the reactants' complex. None is on the paths above.", "list": [{"between": ["intermediate 2", "intermediate 1"], "is_a_saddle": true, "energy_kJ_per_mol": -15.4, "changing_bonds_ang": ["O–H 1.18", "O–H 1.24", "O–H 1.58"]}, {"between": ["intermediate 1", "an adduct"], "is_a_saddle": true, "energy_kJ_per_mol": -7.3, "changing_bonds_ang": ["O–H 1.15", "F–H 1.21", "F–H 1.09", "O–H 1.27"]}]}, "starts_in_the_search": 9521, "doubts": ["Some of these results are doubtful; see the notes after them."], "series": ["B–OSi(OH)₃, with OH or F on the centre, in which what changes is the number of F groups on the centre", "B(OH)F–OSi(OH)₃ with each etchant"], "structures_ang": {"the separate cluster": ["O 2.214 0.221 0.915", "B 1.408 1.236 0.529", "F 1.891 2.487 0.670", "O 0.155 1.106 0.010", "Si -0.837 -0.156 -0.343", "O -2.262 -0.012 0.423", "O 0.053 -1.451 0.114", "O -1.266 -0.151 -1.909", "H 1.799 -0.653 0.785", "H -2.289 -0.008 1.391", "H -0.277 -2.356 0.008", "H -0.589 -0.264 -2.593"], "the reactants' complex": ["O -3.402 -0.536 -1.496", "Si -2.216 -0.216 -0.418", "O -2.445 -1.283 0.785", "O -2.314 1.345 0.012", "O -0.706 -0.448 -1.046", "B -0.019 -1.421 -1.700", "O 1.321 -1.443 -1.822", "F -0.704 -2.435 -2.290", "F 0.771 -3.580 0.883", "F -0.331 2.235 1.378", "F -0.230 -1.774 2.050", "O 2.448 0.487 -0.344", "O 1.117 2.763 -0.792", "O 1.078 0.343 1.895", "H -3.577 0.110 -2.197", "H -1.643 -1.510 1.328", "H -1.565 1.729 0.555", "H 1.778 -0.717 -1.320", "H 0.538 -0.526 1.954", "H 0.353 -2.817 1.376", "H 3.413 0.577 -0.320", "H 2.078 1.381 -0.593", "H 1.598 3.598 -0.693", "H 0.557 2.683 0.021", "H 1.676 0.292 1.085", "H 0.426 1.163 1.709"], "saddle 1": ["O 0.071 3.131 0.303", "Si 0.415 1.745 -0.493", "O -0.865 1.126 -1.286", "O 1.558 2.141 -1.585", "O 0.968 0.681 0.605", "B 1.416 -0.518 1.048", "O 0.617 -1.245 1.900", "F 2.755 -0.772 1.031", "F 1.107 -1.659 -0.754", "F -2.515 -0.510 -0.122", "F -1.464 2.410 2.425", "O -1.141 -2.407 -0.753", "O 2.272 -0.240 -2.676", "O -1.807 0.058 2.288", "H -0.494 3.013 1.099", "H -1.518 0.538 -0.820", "H 1.889 1.358 -2.097", "H -0.943 -0.412 2.320", "H 1.831 -0.424 -3.520", "H 1.031 -2.034 2.279", "H -0.089 -2.055 -0.776", "H -1.390 -2.694 -1.647", "H -1.769 -1.602 -0.489", "H 1.830 -0.834 -2.020", "H -1.607 1.360 2.366", "H -2.156 -0.155 1.373"], "intermediate 1": ["O 0.551 -1.918 2.868", "Si 0.509 -0.895 1.584", "O 2.035 -0.596 1.091", "O -0.219 0.504 2.075", "O -0.420 -1.590 0.470", "B -0.321 -2.202 -0.824", "O -0.154 -1.157 -1.858", "F 0.780 -3.112 -0.899", "F 0.673 2.625 -1.043", "F 0.864 2.814 1.260", "F -1.506 -2.949 -1.092", "O -1.275 1.107 -1.510", "O 2.163 0.361 -1.415", "O -2.539 1.056 0.719", "H 0.930 -1.591 3.697", "H 2.158 -0.210 0.180", "H 0.219 1.356 1.843", "H -0.241 -1.510 -2.756", "H 0.784 2.750 0.219", "H -3.178 0.329 0.781", "H -0.860 0.173 -1.663", "H -0.502 1.751 -1.340", "H 1.429 -0.216 -1.723", "H 1.742 1.245 -1.340", "H -1.829 1.067 -0.643", "H -1.794 0.806 1.319"], "held point 1": ["O 1.108 -1.417 3.435", "Si 0.756 -0.612 2.050", "O 1.820 -1.114 0.917", "O 0.897 0.999 2.317", "O -0.785 -1.029 1.720", "B -0.991 -2.637 -0.920", "O -0.233 -1.819 -1.643", "F -2.302 -2.443 -0.695", "F 0.459 2.323 -1.467", "F -0.305 2.729 0.650", "F -0.472 -3.759 -0.398", "O -1.326 0.498 -2.227", "O 2.410 0.487 -1.160", "O -2.286 0.777 0.409", "H 2.041 -1.547 3.659", "H 2.029 -0.512 0.153", "H 0.473 1.642 1.703", "H -0.670 -0.963 -1.931", "H 0.075 2.554 -0.386", "H -2.138 0.613 -0.546", "H -1.736 0.665 -3.090", "H -0.665 1.218 -2.082", "H 3.232 0.972 -0.991", "H 1.724 1.183 -1.286", "H -1.753 1.579 0.581", "H -1.363 -0.384 1.227"], "the products' complex": ["O 0.084 0.933 -1.423", "Si 1.161 -0.274 -1.762", "O 2.012 0.014 -3.131", "O 2.315 -0.357 -0.618", "O 0.274 -1.624 -1.964", "B -2.470 -1.021 0.262", "O -1.521 -2.048 -0.029", "F -3.431 -0.960 -0.764", "F 0.216 -2.681 1.964", "F -3.083 -1.171 1.521", "F 1.614 -0.845 1.850", "O -0.184 1.093 2.094", "O 0.860 2.937 0.222", "O -1.834 0.380 0.301", "H 0.419 1.721 -0.923", "H 1.526 0.080 -3.967", "H 2.055 -0.542 0.323", "H 0.870 -1.859 1.924", "H -1.228 0.565 -0.477", "H -0.952 -2.279 0.736", "H 0.205 1.830 1.575", "H 0.513 0.390 2.074", "H -0.428 -1.815 -1.280", "H 0.429 3.798 0.102", "H 1.810 3.132 0.273", "H -1.233 0.603 1.116"], "intermediate 2": ["O 0.623 -1.559 3.220", "Si 0.602 -0.471 1.994", "O 2.139 -0.218 1.492", "O -0.082 0.840 2.671", "O -0.326 -0.947 0.735", "B -0.121 -1.897 -0.325", "O 0.240 -1.185 -1.626", "F -1.298 -2.612 -0.598", "F 0.742 2.766 -0.902", "F -0.114 3.002 1.202", "F 0.940 -2.782 -0.051", "O -1.722 0.223 -2.482", "O 2.088 0.564 -1.130", "O -2.499 0.671 0.068", "H 1.021 -2.426 3.051", "H 2.257 0.072 0.556", "H -0.116 1.670 2.128", "H -0.550 -0.650 -2.015", "H 0.308 2.881 0.153", "H -3.319 0.239 0.348", "H 1.625 1.448 -1.099", "H -2.377 -0.298 -2.972", "H 1.004 -0.526 -1.509", "H 2.858 0.665 -1.711", "H -2.147 0.436 -1.608", "H -1.777 0.095 0.409"]}, "notes_on_the_results": {"doubts": ["The highest point of the climb is held point 1, and no saddle, so the barrier is only a rough one."]}, "run_times": ["search by a learned potential (OrbMol-v2) plus a model of solvation (26 atoms): 885 s on 32 vCPUs (AMD EPYC).", "convergence of saddles, with the descents to their ends, by B3LYP-D4 in C-PCM water, in PySCF, 5 runs (26 atoms): 519 to 760 s each on 8 vCPUs (AMD EPYC).", "relaxation of the lowest candidates by B3LYP-D4 in C-PCM water, in PySCF, 6 runs (26 atoms): 58 to 549 s each on 8 vCPUs (AMD EPYC, Intel Xeon).", "vibrations by B3LYP-D4 in C-PCM water, in PySCF, 6 runs (26 atoms): 781 to 1,309 s each on 16 vCPUs (AMD EPYC, Intel Xeon).", "def2-TZVPD single points in PySCF, in four functionals in SMD water, and in ωB97M-V also in C-PCM and a vacuum, 9 runs (26 atoms): 609 to 911 s each on 8 vCPUs (AMD EPYC, Intel Xeon).", "search by a learned potential (OrbMol-v2) plus a model of solvation, 2 runs (12 to 14 atoms): 67 to 416 s each on 16 vCPUs (AMD EPYC).", "relaxation of the lowest candidates by B3LYP-D4 in C-PCM water, in PySCF, 5 runs (2 to 14 atoms): 12 to 188 s each on 4 vCPUs (AMD EPYC).", "vibrations by B3LYP-D4 in C-PCM water, in PySCF, 5 runs (2 to 14 atoms): 7 to 260 s each on 4 vCPUs (AMD EPYC).", "search by a learned potential (OrbMol-v2) plus a model of solvation, 3 runs (2 to 9 atoms): 11 to 208 s each on 4 vCPUs (AMD EPYC).", "def2-TZVPD single points in PySCF, in four functionals in SMD water, and in ωB97M-V also in C-PCM and a vacuum, 5 runs (2 to 14 atoms): 11 to 206 s each on 4 vCPUs (AMD EPYC, Intel Xeon)."]}